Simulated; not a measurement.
{"material": "amorphous SiO₂/largely crystalline HfO₂ with an oxide layer of 50% Gd and 50% Tm", "family": "dipole layers between amorphous silica and largely crystalline hafnia", "design": {"dopant": "Tm", "codopant": "Gd", "share": 50}, "added_cations_1e14_per_cm2": {"Gd": 3.63, "Tm": 3.63}, "method": "Learned potentials made this structure. NEP89 quenched the two films, and PET-MAD relaxed them, and then, with every mass set to 25 u, melted the middle of the stack at 5000 K, held it at 3200 K for 4.5 ps, cooled it to 1400 K in 9 ps and then to 100 K, and relaxed it. r²SCAN in VASP at 420 eV (PAW, Γ point, dipole correction) then relaxed it for up to 12 steps, towards 0.12 eV/Å. Atoms tagged 0 stayed where the potentials put them, and those tagged 2 moved as one body. A threshold shift is the vacuum step of a blank, which is the same stack with a layer of HfO₂, less this stack's. The learned potential is poor for open 4f shells, so it melted Y in place of Gd, and only the DFT relaxation tells the two apart. There Gd is trivalent, with its 4f electrons held in the core, so their levels are left out of the gap. The learned potential is poor for open 4f shells, so it melted Lu in place of Tm, and only the DFT relaxation tells the two apart. There Tm is trivalent, with its 4f electrons held in the core, so their levels are left out of the gap. Our DFT code has no PAW file of Eu, Gd or Yb with 4f in the core, so VASP calculated these cells. The undoped ones are our DFT code's.", "check_against_measurements": "This method missed its check: for six elements, differences between mean shifts were 0.32 V off, where 0.25 was allowed and predicting no change gives 0.44. That supports a large change's direction, and not its size. The other quantities are unchecked. Measured with Gd alone, in other stacks: about −0.35 V from a cap of unknown dose, though +0.11 V without the gate's silicon overlayer (Caraveo-Frescas et al., Applied Physics Letters, 2012). No measured shift was compared for Tm.", "limits": "There is no silicon channel, gate metal or fixed charge, and the layer was put at the interface by hand. The potentials have no explicit long-range electrostatics. PET-MAD's energies favour large dipoles more than r²SCAN's do, so it probably exaggerates differences between layers. The slab's free faces can set its gap. The melt's height is fixed by an assumed volume for each oxide, which the added thickness mostly repeats.", "note": "This is one small glass. Its step scatters from glass to glass by 0.6 to 1.2 V, depending on the layer, so only the mean of many is a prediction. A state's shares are of its weight inside VASP's PAW spheres, and another division would give other shares.", "caution": "Some of these results are doubtful; see the notes after them.", "zero_of_the_shifts": "The blank only adds HfO₂ to HfO₂, which should shift nothing, yet its vacuum step lies 0.26 ± 0.05 V from that of the stack with no layer, for an unknown cause. So the zero of these shifts is unsure by about that much, and those from the blank were mostly more negative than the measured ones.", "threshold_shift_of_all_cells_V": {"mean": -0.281, "standard_error": 0.082, "cells": 128, "mean_from_the_stack_with_no_layer": -0.016}, "r2SCAN": {"vacuum_step_hafnia_less_silica_eV": -1.787, "slab_gap_eV": 4.106, "highest_filled_state_shares": {"O": 0.91, "Si": 0.0, "Hf": 0.04, "Tm": 0.02, "Gd": 0.02}, "lowest_empty_state_shares": {"O": 0.15, "Si": 0.0, "Hf": 0.84, "Tm": 0.0, "Gd": 0.0}, "threshold_shift_V": 0.492, "largest_force_left_eV_per_angstrom": 0.176, "dopants": {"Gd": {"effective_coordination_number": 5.0, "oxygen_bond_angstrom": 2.27, "share_of_its_oxygens_on_Si": 0.52, "share_of_its_oxygens_on_Hf": 0.57}, "Tm": {"effective_coordination_number": 5.34, "oxygen_bond_angstrom": 2.22, "share_of_its_oxygens_on_Si": 0.58, "share_of_its_oxygens_on_Hf": 0.47}}, "Si_O_Si_bridges": 39, "oxygens_on_one_Si": 18, "O_O_bonds": 0}, "structure_from_the_learned_potentials": {"cell_angstrom": [10.5, 10.5, 29.0], "elements": "O O Si O O O O Si O O O Si O O O Si O Si Si O O O O O O O Si O Si Si O O O Si O O Si O Si O Si O O O O Si O O Si O Si O O O O Si O O Si O O Si Si O O Si Si O Si Si O O O O Hf O O O O O O O O O Hf Hf O Hf Hf O O Hf O Hf O O O Hf O Hf Hf O O O O O O Hf Hf O O O Hf Hf O O Hf O Hf O O Hf O O O Hf O O O O Hf Hf O Hf O O O Hf O O O O Hf Hf O Tm Tm Gd O O Gd O Tm O O O Tm Gd O Gd O O O O", "tags": "10001001100001100100101100100110101011111001100111110011100001001111001122121112221222121112211211212121222122111212121122221221111222112111212111111111111111111111", "positions_angstrom": [[7.966, 7.342, 10.162], [10.329, 9.98, 5.346], [3.38, 1.358, 6.049], [6.757, 5.049, 8.242], [0.767, 9.8, 9.868], [6.169, 8.656, 5.545], [4.841, 9.188, 7.728], [3.977, 8.678, 12.052], [6.049, 3.008, 12.814], [3.032, 5.545, 5.12], [8.821, 7.913, 5.422], [7.364, 7.682, 6.089], [7.902, 3.769, 6.274], [8.247, 4.42, 12.157], [3.424, 2.052, 13.717], [0.332, 0.782, 6.164], [10.494, 8.426, 7.454], [3.73, 2.217, 9.069], [10.331, 9.633, 8.543], [9.469, 2.91, 8.27], [2.156, 2.489, 9.445], [4.723, 3.605, 8.87], [6.034, 5.017, 10.908], [4.515, 0.881, 9.709], [10.488, 4.592, 6.566], [1.016, 7.548, 5.155], [0.469, 2.89, 9.236], [3.54, 8.05, 5.783], [9.413, 3.357, 6.709], [6.864, 3.688, 11.667], [8.346, 0.177, 14.029], [0.295, 0.471, 7.767], [7.854, 8.845, 12.552], [10.304, 8.426, 5.824], [2.684, 8.024, 12.695], [1.853, 0.997, 5.728], [9.168, 9.647, 13.073], [6.407, 9.446, 9.671], [2.827, 0.714, 13.115], [10.472, 1.902, 10.41], [8.911, 2.961, 15.925], [9.912, 2.078, 5.842], [6.963, 6.157, 5.785], [7.008, 3.003, 10.177], [0.81, 4.506, 9.026], [3.625, 4.202, 5.887], [1.872, 6.428, 7.286], [8.155, 3.533, 14.624], [7.648, 8.52, 9.149], [3.991, 8.924, 10.416], [6.115, 4.186, 9.444], [9.986, 10.497, 12.008], [3.558, 1.579, 7.656], [3.666, 2.724, 5.197], [2.542, 9.28, 16.309], [4.869, 9.785, 9.319], [2.041, 0.76, 11.686], [4.324, 0.111, 5.582], [2.386, 6.914, 5.802], [5.187, 4.408, 6.254], [7.48, 7.823, 7.688], [8.93, 4.657, 13.667], [4.714, 9.126, 6.126], [2.556, 3.998, 7.11], [8.305, 6.143, 13.971], [0.611, 0.492, 10.988], [4.649, 5.507, 16.56], [10.105, 8.602, 13.856], [6.7, 4.818, 6.631], [1.29, 4.928, 7.522], [3.416, 5.422, 15.565], [8.812, 9.648, 9.022], [6.356, 5.814, 23.815], [1.106, 8.568, 22.055], [2.819, 3.311, 18.359], [1.098, 5.841, 21.863], [9.768, 9.406, 16.429], [9.845, 9.967, 20.169], [4.361, 4.843, 18.126], [4.61, 8.57, 22.043], [4.608, 0.595, 21.858], [6.356, 0.564, 23.811], [5.104, 6.977, 17.008], [2.853, 5.816, 23.809], [9.858, 9.688, 22.352], [8.104, 1.851, 23.448], [4.63, 2.263, 18.117], [8.105, 7.1, 23.445], [1.069, 0.927, 19.819], [6.538, 1.982, 19.601], [1.228, 4.846, 18.202], [4.606, 1.853, 23.442], [4.604, 3.319, 22.052], [4.66, 0.765, 19.662], [6.176, 4.588, 20.116], [9.856, 8.253, 23.88], [1.764, 0.075, 14.166], [8.028, 0.702, 19.832], [6.354, 8.256, 23.867], [4.636, 6.024, 19.824], [4.606, 7.105, 23.436], [9.995, 4.792, 20.214], [6.354, 3.006, 23.876], [7.815, 2.399, 17.04], [1.102, 3.316, 22.052], [9.853, 5.811, 23.815], [8.112, 8.565, 22.054], [9.885, 8.769, 18.432], [9.851, 4.435, 22.345], [9.852, 3.004, 23.872], [6.219, 0.869, 15.296], [1.078, 10.227, 18.218], [8.153, 6.189, 19.685], [2.852, 4.436, 22.345], [0.992, 2.274, 18.267], [2.859, 8.255, 23.866], [2.709, 8.912, 18.252], [9.859, 0.563, 23.824], [9.979, 3.65, 18.591], [2.864, 4.746, 20.224], [2.853, 3.005, 23.872], [2.859, 9.688, 22.341], [8.111, 0.59, 21.867], [4.607, 5.84, 21.859], [9.842, 7.264, 19.974], [1.104, 1.852, 23.444], [2.86, 0.564, 23.809], [2.879, 1.948, 19.894], [4.571, 9.845, 18.238], [6.344, 10.004, 20.254], [8.119, 0.241, 16.064], [6.356, 4.437, 22.346], [8.102, 3.312, 22.052], [1.103, 7.102, 23.444], [1.044, 7.648, 18.219], [8.008, 10.172, 18.102], [8.103, 5.84, 21.863], [1.21, 6.211, 19.713], [3.099, 7.267, 19.518], [2.774, 9.973, 20.155], [1.101, 0.593, 21.863], [0.628, 6.763, 15.526], [6.362, 9.688, 22.341], [6.294, 3.512, 18.276], [10.491, 4.46, 13.86], [1.675, 8.354, 14.521], [1.319, 4.789, 15.546], [5.179, 2.691, 14.758], [2.502, 2.867, 16.387], [5.796, 4.347, 16.26], [7.186, 6.84, 12.008], [9.596, 2.023, 19.779], [6.284, 9.718, 13.832], [7.153, 8.882, 15.672], [6.344, 7.153, 19.638], [9.911, 4.053, 16.548], [9.144, 7.489, 15.504], [1.393, 0.863, 16.194], [8.105, 4.6, 18.438], [6.355, 8.524, 17.837], [9.773, 1.583, 15.755], [5.372, 8.001, 12.58], [8.422, 7.388, 17.853], [4.156, 10.186, 12.851]]}, "structure_after_r2SCAN": {"cell_angstrom": [10.5, 10.5, 29.0], "elements": "O O Si O O O O Si O O O Si O O O Si O Si Si O O O O O O O Si O Si Si O O O Si O O Si O Si O Si O O O O Si O O Si O Si O O O O Si O O Si O O Si Si O O Si Si O Si Si O O O O Hf O O O O O O O O O Hf Hf O Hf Hf O O Hf O Hf O O O Hf O Hf Hf O O O O O O Hf Hf O O O Hf Hf O O Hf O Hf O O Hf O O O Hf O O O O Hf Hf O Hf O O O Hf O O O O Hf Hf O Tm Tm Gd O O Gd O Tm O O O Tm Gd O Gd O O O O", "tags": "10001001100001100100101100100110101011111001100111110011100001001111001122121112221222121112211211212121222122111212121122221221111222112111212111111111111111111111", "positions_angstrom": [[7.998, 7.364, 10.168], [10.329, 9.98, 5.346], [3.38, 1.358, 6.049], [6.757, 5.049, 8.242], [0.751, 9.822, 9.881], [6.169, 8.656, 5.545], [4.841, 9.188, 7.728], [3.866, 8.737, 12.05], [6.032, 2.923, 12.728], [3.032, 5.545, 5.12], [8.821, 7.913, 5.422], [7.364, 7.682, 6.089], [7.902, 3.769, 6.274], [8.2, 4.433, 12.149], [3.361, 2.095, 13.808], [0.332, 0.782, 6.164], [10.494, 8.426, 7.454], [3.721, 2.226, 9.064], [10.331, 9.633, 8.543], [9.469, 2.91, 8.27], [2.144, 2.5, 9.431], [4.723, 3.605, 8.87], [6.002, 4.989, 10.894], [4.525, 0.897, 9.703], [10.488, 4.592, 6.566], [1.016, 7.548, 5.155], [0.464, 2.91, 9.236], [3.54, 8.05, 5.783], [9.413, 3.357, 6.709], [6.857, 3.662, 11.622], [8.28, 0.29, 14.001], [0.295, 0.471, 7.767], [7.774, 8.927, 12.529], [10.304, 8.426, 5.824], [2.565, 8.11, 12.707], [1.853, 0.997, 5.728], [9.089, 9.726, 13.06], [6.386, 9.42, 9.678], [2.744, 0.786, 13.139], [10.453, 1.934, 10.411], [8.639, 3.158, 15.983], [9.912, 2.078, 5.842], [6.963, 6.157, 5.785], [7.03, 2.997, 10.132], [0.804, 4.52, 9.026], [3.625, 4.202, 5.887], [1.872, 6.428, 7.286], [7.931, 3.672, 14.629], [7.649, 8.527, 9.142], [3.937, 8.966, 10.416], [6.114, 4.179, 9.426], [9.943, 10.532, 11.995], [3.558, 1.579, 7.656], [3.666, 2.724, 5.197], [2.313, 9.467, 16.366], [4.855, 9.794, 9.315], [1.997, 0.844, 11.695], [4.324, 0.111, 5.582], [2.386, 6.914, 5.802], [5.187, 4.408, 6.254], [7.48, 7.823, 7.688], [8.806, 4.724, 13.663], [4.714, 9.126, 6.126], [2.556, 3.998, 7.11], [8.224, 6.226, 13.941], [0.58, 0.526, 10.986], [4.4, 5.75, 16.519], [9.979, 8.689, 13.903], [6.7, 4.818, 6.631], [1.29, 4.928, 7.522], [3.159, 5.684, 15.53], [8.802, 9.664, 9.0], [6.064, 6.157, 23.792], [0.814, 8.911, 22.031], [2.552, 3.596, 18.391], [0.806, 6.184, 21.84], [9.578, 9.562, 16.429], [9.568, 10.276, 20.167], [4.074, 5.143, 18.095], [4.318, 8.913, 22.02], [4.317, 0.938, 21.834], [6.065, 0.907, 23.787], [4.887, 7.225, 16.91], [2.562, 6.159, 23.786], [9.567, 10.031, 22.329], [7.813, 2.194, 23.424], [4.358, 2.57, 18.138], [7.813, 7.443, 23.422], [0.787, 1.22, 19.81], [6.271, 2.258, 19.578], [0.947, 5.138, 18.202], [4.314, 2.196, 23.418], [4.313, 3.662, 22.029], [4.402, 1.085, 19.653], [5.866, 4.866, 20.112], [9.564, 8.596, 23.856], [1.639, 0.161, 14.155], [7.754, 0.981, 19.805], [6.062, 8.599, 23.843], [4.362, 6.297, 19.806], [4.314, 7.448, 23.413], [9.714, 5.112, 20.209], [6.062, 3.348, 23.853], [7.499, 2.659, 17.058], [0.81, 3.659, 22.028], [9.561, 6.154, 23.792], [7.82, 8.908, 22.031], [9.616, 9.051, 18.449], [9.56, 4.778, 22.322], [9.561, 3.346, 23.849], [6.114, 0.952, 15.274], [0.806, 10.524, 18.213], [7.886, 6.49, 19.664], [2.561, 4.779, 22.322], [0.727, 2.606, 18.348], [2.568, 8.598, 23.843], [2.424, 9.198, 18.312], [9.568, 0.906, 23.8], [9.707, 3.942, 18.613], [2.584, 5.041, 20.213], [2.562, 3.348, 23.848], [2.567, 10.031, 22.318], [7.82, 0.932, 21.844], [4.315, 6.183, 21.836], [9.562, 7.572, 19.991], [0.812, 2.195, 23.42], [2.569, 0.907, 23.785], [2.616, 2.219, 19.892], [4.27, 10.155, 18.262], [6.075, 10.308, 20.237], [7.982, 0.369, 16.019], [6.064, 4.78, 22.323], [7.811, 3.655, 22.029], [0.811, 7.445, 23.42], [0.776, 7.944, 18.271], [7.809, 10.425, 18.078], [7.812, 6.182, 21.84], [0.932, 6.5, 19.702], [2.845, 7.546, 19.508], [2.464, 10.266, 20.175], [0.81, 0.936, 21.84], [0.419, 6.904, 15.582], [6.071, 10.031, 22.318], [6.033, 3.793, 18.281], [10.353, 4.476, 13.894], [1.552, 8.438, 14.568], [1.102, 4.937, 15.593], [5.19, 2.826, 14.724], [2.214, 3.111, 16.439], [5.554, 4.589, 16.254], [7.08, 6.89, 11.979], [9.283, 2.32, 19.759], [6.191, 9.823, 13.761], [7.026, 9.011, 15.621], [6.055, 7.413, 19.585], [9.614, 4.29, 16.576], [8.939, 7.604, 15.547], [1.203, 1.069, 16.147], [7.825, 4.871, 18.468], [6.064, 8.81, 17.784], [9.528, 1.794, 15.84], [5.268, 8.071, 12.576], [8.174, 7.637, 17.881], [4.053, 10.246, 12.86]]}, "notes_on_the_results": {"known_limit": "Where our DFT code holds a lanthanide's 4f shell in the core, it uses pslibrary's PAW files with an added f projector. That projector was set by agreement with VASP, so a repeat in VASP isn't wholly independent. "}, "run_times": ["melt and quench of 2 cells with the learned potential PET-MAD, 64 runs (164 atoms): 3,252 to 5,712 s each on 4 vCPUs (AMD EPYC, Intel Xeon).", "r²SCAN relaxation in VASP, 128 runs (164 atoms): 1,380 to 11,804 s each on 16 vCPUs (AMD EPYC, Intel Xeon).", "HSE06 single point in VASP, 4 runs (164 atoms): 1,364 to 2,276 s each on 16 vCPUs (AMD EPYC)."]}